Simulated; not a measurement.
{"defect": "a regular O atom, as a place where a carrier may trap itself", "place": "2.5 Å into the amorphous SiO₂ from interface 1, Si₃N₄ under SiO₂", "stack": "SiO₂ on Si₃N₄", "series": ["regular sites of one stack as traps, in a stack of SiO₂ on Si₃N₄"], "model": "The clean cell has 264 atoms and is 11.3 × 11.3 Å in the plane. It repeats 14 Å of amorphous Si₃N₄ and 12 Å of amorphous SiO₂, with no vacuum. The two glasses are one small, fully bonded network, of about 2.8 g/cm³ in the nitride and 2.3 in the oxide. 7% of the nitride's atoms are H, which its band edges and permittivity leave out. The cell is one of 48 networks that were annealed by switching bonds under a model of springs, with 11 H atoms on chosen sorts of site. The learned potential PET-MAD relaxed the lowest, and r²SCAN chose among eight for a low energy, a clean gap and a usual density. The cell was aged until 47 anneals and pushes with PET-MAD proposed nothing that r²SCAN put 0.01 eV lower. r²SCAN then relaxed its atoms and its period. A real interface has many local structures, and this is only one.", "method": "Plane-wave PAW DFT in our DFT code, with waves that fade out about a cutoff of 510 eV and end at 561, the one k-point (¼, ¼, ¼) and 0.01 eV of Gaussian smearing. The meta-GGA r²SCAN and the screened hybrid HSE06 each relaxed all the atoms, at a fixed lattice. The learned potential PET-MAD, which knows no charge, relaxed 40 starts near this site and proposed 6 forms. Rough neutral single points, and then the relaxed states' orbitals, suggested which charges could be stable with the Fermi level between about -1.6 and 5.1 eV on HSE06's scale below. No charge past ±4 was tried, nor past ±2 in a cell that differs from the clean one only by an O atom or an added H. r²SCAN relaxed the likeliest forms, and some that were built by rule, with the charge +1 or 0. In each charge that it held, it also relaxed any new form among the lowest two that another learned potential found from those forms and 32 or more distortions. That search had two rounds, whose starts and forms are counted together, repeats included. The second had more and other distortions, and handed up to twice as many forms to r²SCAN. HSE06 relaxed the lowest of them and further starts, with the charge +1 or 0. Each charge's lowest state was then solved again, in every functional, with a free spin and a search for lower electronic states. A charge counts only if it stays at the defect. Its periodic images are removed by this study's own solution of Komsa and Pasquarello's model, with a Gaussian charge and a fitted dipole between layers of calculated permittivity, lined up at the far atoms. As a check, HSE06 relaxed each state again in a cell of twice the area, without that search. A layer's band edges are calculated apart, in the same functional on a k-mesh, and lined up by the potential at its inner atoms. They are the bulk material's, and lack a thin layer's confinement, though a monolayer's are those of the lone sheet. A crystal's have r²SCAN's shift from spin–orbit coupling, which nothing else has, and a glass's lie in the tails of its bands. No energy has vibrations or temperature.", "known_errors": "Against 10 measured levels of dangling bonds at Si and SiC under SiO₂, HSE06 was 0.58 eV off on average (28% of the gap). That failed our check, as it did no better between like cases than predicting no change. On Si its +1/0 levels were on average 0.31 eV too low (28%), and its 0/−1 levels 0.13 eV too high (12%). On SiC those of a C adatom over a second-layer C, which may not be the measured centre, were 2.01 eV too high (62%). Against 46 measured levels of main-group defects in bulk crystals, placed in the middle of such stacks' channels, HSE06 gave a value for 43, and was 0.13 eV off on average (7% of the gap). That missed our marks, but beat predicting no change between like cases. Against 24 measured levels of transition metals placed likewise, HSE06 was 0.18 eV off on average (13% of the gap). That passed our check. Against 9 measured levels in insulators, which are less surely assigned, HSE06 gave a value for 7, and was 0.54 eV off on average (8% of the insulator's calculated gap), mostly too low. That missed our marks, but beat predicting no change between like cases. Against 36 measured valence offsets at insulators, HSE06 was 0.73 eV off on average (36% of their size), mostly too low. That missed our marks, but beat predicting no change between like cases. HSE06's isotropic hyperfine couplings were a median of 22% from 9 measured ones. That missed our marks, but beat predicting no change between like cases. This stack's HSE06 barrier for holes from amorphous Si₃N₄ into amorphous SiO₂, as a mean over its interfaces, is 0.28 eV (11%) under one laboratory's measurement. At the nitride's K centre (a dangling bond on Si with three N behind it), HSE06 had the neutral's spin on that Si, as measured, at 6 of 6 sites, and the measured negative U at 2 of 6 sites (with no value at 1). The mean of its two levels was 1.22 eV too low (27% of the gap). This is no independent check. A 4×4 k-mesh moved r²SCAN's formation energies of seven defects by up to 0.03 eV (about 1%) in a stack on Si that is 12 Å wide, and a Si vacancy's by 0.18 eV (about 5%) in one of 11 Å. The search for forms had one round unless the method says two, and it can miss a lower one, above all in a glass. After one round, a harder search put some charge over 0.1 eV lower in r²SCAN in 18 of 70 random defects, by 0.55 eV on average (19% of those formation energies) and up to 1.3. After two, a third round did so in 8 of 50 others, by 0.47 eV on average (23% of those formation energies) and up to 1.0. A state with fewer than two unpaired electrons had our DFT code's light search for lower electronic states, and its standard one lowered none of 180 such states. In 139 defects, VASP's r²SCAN levels on the same structures differed by 0.02 eV on average (0.8% of the first layer's HSE06 gap).", "notes": ["The clean stack has this site as it stands, so the formation energies are only those of charging or reshaping it.", "None of the other charges that were tried gave HSE06 a deep level in that range. This cell can't show a shallow level.", "The defect may have further levels in its own layer's wider gap, since a charge whose orbital lies in the bands of amorphous Si₃N₄ can't be kept on it here."], "conventions": "Edges, levels and orbitals count from each functional's own valence edge of amorphous Si₃N₄, where that layer comes nearest to the defect. A formation energy has the Fermi level there. Atoms keep their numbers in the clean stack. The near atoms' places count from the defect's centre, with z across the layers. Each is at its periodic image nearest that, so a bond may cross the cell's edge. An IAO charge is an atom's charge in our DFT code's intrinsic atomic orbitals.", "the_site_in_the_clean_stack_in_HSE06": {"atoms": [{"atom": "O194", "bonds_angstrom": ["Si 1.648", "Si 1.660"], "bond_angles_degrees": [143.3], "iao_charge": -0.91}]}, "band_edges_eV": {"HSE06": {"amorphous Si₃N₄": {"valence": 0.0, "conduction": 4.44}, "amorphous SiO₂": {"valence": -2.41, "conduction": 5.07}}, "HISS": {"amorphous Si₃N₄": {"valence": 0.0, "conduction": 5.27}, "amorphous SiO₂": {"valence": -2.62, "conduction": 5.92}}, "TASK": {"amorphous Si₃N₄": {"valence": 0.0, "conduction": 4.51}, "amorphous SiO₂": {"valence": -2.34, "conduction": 6.16}}, "r²SCAN": {"amorphous Si₃N₄": {"valence": 0.0, "conduction": 3.55}, "amorphous SiO₂": {"valence": -2.18, "conduction": 4.18}}}, "lowest held charges as the Fermi level rises through the gap of amorphous Si₃N₄": {"HSE06": ["0"], "HISS": ["0"], "TASK": ["0"], "r²SCAN": ["0"]}, "charge_states": [{"charge": "0", "formation_energy_eV": {"HSE06": 0.0, "HISS": 0.0, "r²SCAN": 0.0}, "in_HSE06": {"net_spin_moment_mu_B": 0, "atoms": [{"atom": "O194", "bonds_angstrom": {"Si181": 1.647, "Si100": 1.66}, "bond_angles_degrees": [143.3], "iao_charge": -0.91, "iao_charge_in_the_clean_stack": -0.91}], "largest_move_of_a_host_atom_angstrom": {"within 5 Å": 0.01, "beyond": 0.01}, "included_correction_for_periodic_images_eV": 0.0, "near_atoms_angstrom": {"O194": [0.0, 0.0, 0.0], "Si181": [-0.18, 1.41, -0.83], "Si100": [-0.72, -0.98, 1.13], "O193": [-0.14, -0.31, 2.48], "O262": [-1.47, -1.31, -1.64], "O190": [-0.88, 2.49, 0.2], "O235": [-1.25, 1.21, -2.05], "O200": [-2.33, -0.92, 1.02], "O248": [1.18, 1.84, -1.64], "O217": [-0.45, -2.6, 1.24], "Si122": [-2.3, 0.0, -2.12], "Si164": [1.42, -0.24, 2.89], "O219": [2.27, 0.91, 2.14], "Si138": [-3.47, 0.1, 0.54], "Si102": [-0.71, -2.44, -2.46], "O255": [0.85, -2.07, -2.74], "O253": [1.97, -1.72, 2.51]}}, "change of HSE06's formation energy in a cell of twice the area, eV": 0.0}], "charges_tried_and_not_held": {"HSE06": {"+1": "the charge or a change of bonds went elsewhere in the stack"}, "r²SCAN": {"+1": "a hole lay in the stack's own filled states, wholly or in part"}}, "run_times": ["r²SCAN relaxation in our DFT code (264 atoms): 37 s on 16 vCPUs (AMD EPYC).", "search of the defect's forms with the learned potential PET-MAD, 2 runs (264 atoms): 194 to 368 s each on 16 vCPUs (AMD EPYC).", "r²SCAN single point with a search for lower states in our DFT code (264 atoms): 89 s on 16 vCPUs (AMD EPYC).", "r²SCAN rough single points on the proposed forms in our DFT code (264 atoms): 75 s on 16 vCPUs (AMD EPYC 9755).", "r²SCAN relaxation in our DFT code, 3 runs (264 atoms): 10 to 19 s each on one H100.", "relaxations with a learned potential, and not DFT, 2 runs (264 atoms): 6 to 15 s each on one shared H100.", "r²SCAN single point with a search for lower states in our DFT code (264 atoms): 11 s on one H100.", "HSE06 relaxation in our DFT code (264 atoms): 22 s on one H200.", "HSE06 single point with a search for lower states in our DFT code (264 atoms): 29 s on one H200.", "HSE06 relaxation in our DFT code, 3 runs (264 to 528 atoms): 14 to 33 s each on one H100.", "HSE06 single point with a search for lower states in our DFT code (264 atoms): 29 s on one H100.", "HISS single point with a search for lower states in our DFT code (264 atoms): 42 s on one H100.", "HISS single point with a search for lower states in our DFT code (264 atoms): 62 s on one H200.", "TASK single point with a search for lower states in our DFT code (264 atoms): 11 s on one H100.", "TASK single point with a search for lower states in our DFT code (264 atoms): 92 s on 16 vCPUs (AMD EPYC).", "HSE06 relaxation in our DFT code (528 atoms): 490 s on 60 vCPUs (Intel Xeon)."]}